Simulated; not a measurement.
{"formula": "RbKMnI4", "space_group": "P2_1/m", "property": "magnetic ground state among collinear orders", "method": {"name": "r²SCAN+U+rVV10 (U = 1.7 eV on Mn)", "program": "dft", "known_error": "On oxides and halides with a U in our tests, it told rightly whether a magnet has a net moment or is an antiferromagnet in 158 of 184, missed measured ordered moments by 0.3 μB on average, and gave an order to 10 of 11 that really have none. Its competing phases and elements may have used any of our builds. Put on one zero, their energies agreed within 0.13 meV per atom in nine of ten, but about one magnetic run in fifty ended in another state."}, "notes": ["The moments are spins alone, and a site's is that within a sphere whose radius is about 0.4 of its atom's shortest bond.", "The values with spin–orbit coupling rest on a further run, with no atom moved and the spins started along c. All the others leave it out.", "In our tests on five chlorides and bromides, the gap in r²SCAN with a U was up to 1.5 eV too narrow.", "With spin–orbit coupling a gap in r²SCAN+U+rVV10 is usually too narrow, so it needn't be nearer the real one than the gap without."], "caution": "Some of these results are doubtful; see the notes after them.", "structure": {"cell": {"a": 7.909, "b": 8.09, "c": 9.782, "beta": 107.98}, "sites": [["Rb", "2e", 0.2493, 0.25, 0.4373], ["K", "2e", 0.2719, 0.25, 0.9437], ["Mn", "2e", 0.7218, 0.25, 0.8082], ["I", "2e", 0.9169, 0.25, 0.0885], ["I", "2e", 0.9113, 0.25, 0.6207], ["I", "4f", 0.51, 0.0072, 0.2479]], "relaxed_in": "r²SCAN+U+rVV10 (U = 1.7 eV on Mn)", "starting_structure": "a calculated one from the Alexandria database"}, "values": {"magnetic_order": "antiferromagnetic", "kind_of_order_is_decided_in_this_method": true, "net_moment_μB_per_formula_unit": 0.0, "site_moments_μB": {"Mn": [4.49, -4.49]}, "with_spin_orbit": {"sizes_of_spin_moments_μB": {"Mn": 4.49}}, "without_it_on_the_same_k_points": {"sizes_of_spin_moments_μB": {"Mn": 4.49}}, "list_of_orders": [{"order": "the ground state's order (spins opposed in half of the Mn–Mn pairs at 6.29 Å, half at 7.13 Å and half at 7.21 Å)", "energy_meV_per_magnetic_atom": -0.9}, {"order": "spins opposed in all of the Mn–Mn pairs at 6.29 Å, none at 7.13 Å and all at 7.21 Å", "energy_meV_per_magnetic_atom": -0.6}, {"order": "spins opposed in all of the Mn–Mn pairs at 6.29 Å, all at 7.13 Å and all at 7.21 Å", "energy_meV_per_magnetic_atom": -0.5}, {"order": "spins opposed in all of the Mn–Mn pairs at 6.29 Å, none at 7.13 Å and none at 7.21 Å", "energy_meV_per_magnetic_atom": -0.4}, {"order": "parallel spins", "energy_meV_per_magnetic_atom": 0}]}, "ground_state": {"method": "r²SCAN+U+rVV10", "program": "dft", "energy_above_hull_meV_per_atom": 7}, "notes_on_the_results": {"notes": ["By their coarse meshes of k-points, the list's energies can be several meV off.", "The lowest orders that were compared lie within 1 meV per magnetic atom of each other, so in this method the crystal would order only below about 10 K, if at all, unless other pairs of spins couple more strongly.", "Spins are opposed in half of the Mn–Mn pairs at 6.29 Å and in half at 7.13 Å. The spins form alternating (110) layers, 5.5 Å apart. With its spins parallel, the net moment is 5.00 μB per formula unit, which counts the spin outside the spheres too.", "This is the lowest state found from nine collinear starts. The list's distances and energies, per Mn, are from rougher runs with fewer k-points, on the structure relaxed from parallel spins. With the full k-points, and relaxed only where that promised a gain, this state lies 0.9 meV per Mn below parallel spins. Relaxing this order promised next to no gain, so its structure is the one to which the parallel start relaxed. The list leaves out further states, from −0.4 up.", "The ground state's band edges weren't searched for again with spin–orbit coupling, so its gap with that may be too wide."]}}